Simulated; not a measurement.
{"formula": "Y3IrPtAgIn3", "space_group": "P-6", "property": "Mössbauer parameters", "of": {"nucleus": "193Ir"}, "method": {"name": "r²SCAN", "program": "dft", "known_error": "These runs use's own PAW data, which differ from the ground state's."}, "notes": ["Spin–orbit coupling is left out, which can move the gradients at and beside Ir, Pt and In. In our tests it moved some heavy elements' by next to nothing, and Bi's in Bi₂Se₃ by over half."], "structure": {"cell": {"a": 7.739, "c": 3.801}, "sites": [["Y", "3j", 0.0733, 0.3238, 0], ["Ir", "1b", 0, 0, 0.5], ["Pt", "1d", "1/3", "2/3", 0.5], ["Ag", "1e", "2/3", "1/3", 0], ["In", "3k", 0.3987, 0.3331, 0.5]], "relaxed_in": "r²SCAN", "starting_structure": "a calculated one from the Open Quantum Materials Database"}, "values": {"sites": {"Ir": {"isomer_shift_mm_per_s": 1.1, "quadrupole_splitting_mm_per_s": 6.42, "Vzz_1e21_V_per_m2": 41.6, "asymmetry": 0, "Vzz_axis": "along c"}}}, "ground_state": {"method": "r²SCAN", "program": "dft", "energy_above_hull_meV_per_atom": 0, "magnetic_order": "none"}, "notes_on_the_results": {"notes": ["The parameters are for atoms at rest. Velocities are for the γ ray of 73 keV. The splitting has the sign of eQVzz, for the ground level's tabulated quadrupole moment Q of +751 mb (Stone, IAEA, INDC(NDS)-0833, 2021).", "By Löwdin's projections in the DFT code, Ir's d orbitals hold 8.17 electrons, and dxy + dx²−y² − (dxz + dyz)/2 − dz² is −0.02, with z along the axis of Vzz. These counts move charge from anions to cations, so they compare only between sites with like neighbours, and to about 0.03 electron. A positive imbalance makes Vzz more positive, but uneven p orbitals, which aren't counted, often outweigh it.", "The isomer shift is against Ir metal, from the density at the nucleus by a straight line that is fitted to the measured shifts of 7 sites. So few sites make the known error itself unsure, and five of them are complex ions, which we calculated in salts of our own choice."]}, "run_times": {"this_property": ["r²SCAN single point with electric field gradients (9 atoms, 2,376 k-points): 64 s on 4 vCPUs (AMD EPYC).", "r²SCAN single point with electric field gradients on a coarser k-mesh as a check (9 atoms, 1,275 k-points): 97 s on 4 vCPUs (Intel Xeon).", "r²SCAN single point (9 atoms, 637 k-points): 37 s on 4 vCPUs (AMD EPYC).", "Together these used 13 vCPU-minutes."]}}